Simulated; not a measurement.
{"formula": "C16H12N2S", "space_group": "P-1", "property": "spin–orbit splittings at the band edges", "method": {"name": "r²SCAN with spin–orbit coupling", "program": "dft", "known_error": "In our tests on 11 semiconductors with no atom heavier than tellurium, r²SCAN's split-off energies were typically 5% under the measured ones (in Carrier and Wei, arXiv:cond-mat/0403409), while its gaps are usually too narrow, and its spin splittings have had only one test against measurement (Sakano et al., arXiv:1205.3005)."}, "notes": ["The bands, and so the gap, were made self-consistent with spin–orbit coupling, with no atom moved.", "The crystal has an inversion, which with time reversal keeps every level twofold, so no band's spins are split.", "Coordinates of k are in the reciprocal axes of the conventional cell.", "The remaining notes are on the crystal's structure and ground state.", "In a crystal of molecules, the gap in r²SCAN+rVV10 was typically 35 to 45% narrower than by G₀W₀ in our tests."], "values": {"r²SCAN_gap_without_the_coupling_eV": 3.06, "r²SCAN_gap_with_the_coupling_eV": 3.06, "valence_top_at": "near k = (0.25, −0.25, 0)", "conduction_bottom_at": "zone-boundary point k = (0, 0.5, 0)", "valence_spin_splitting_meV": 0, "valence_spin_splitting_coefficient_α_eV_Å": 0, "conduction_spin_splitting_meV": 0, "conduction_spin_splitting_coefficient_α_eV_Å": 0}, "structure": {"cell": {"a": 7.913, "b": 8.825, "c": 10.165, "alpha": 105.06, "beta": 104.01, "gamma": 105.12}, "sites": [["C", "2i", 0.0463, 0.2225, 0.0251], ["C", "2i", 0.0629, 0.351, 0.1449], ["C", "2i", 0.0755, 0.5785, 0.8565], ["C", "2i", 0.1084, 0.8333, 0.0981], ["C", "2i", 0.1971, 0.5798, 0.3778], ["C", "2i", 0.2237, 0.4258, 0.2848], ["C", "2i", 0.2314, 0.6339, 0.9789], ["C", "2i", 0.2262, 0.3019, 0.3675], ["C", "2i", 0.2457, 0.7614, 0.1], ["C", "2i", 0.2445, 0.0787, 0.6247], ["C", "2i", 0.2655, 0.0938, 0.768], ["C", "2i", 0.2619, 0.9416, 0.5322], ["C", "2i", 0.3081, 0.9721, 0.8194], ["C", "2i", 0.3021, 0.8178, 0.5834], ["C", "2i", 0.3295, 0.8359, 0.7286], ["C", "2i", 0.3972, 0.476, 0.2548], ["H", "2i", 0.0894, 0.2566, 0.3778], ["H", "2i", 0.1189, 0.9307, 0.1932], ["H", "2i", 0.1541, 0.1674, 0.0272], ["H", "2i", 0.2156, 0.1753, 0.5858], ["H", "2i", 0.2537, 0.2029, 0.8388], ["H", "2i", 0.2571, 0.1968, 0.3075], ["H", "2i", 0.247, 0.93, 0.4208], ["H", "2i", 0.3273, 0.983, 0.9314], ["H", "2i", 0.3387, 0.5787, 0.9802], ["H", "2i", 0.3323, 0.364, 0.4736], ["H", "2i", 0.3647, 0.7412, 0.7674], ["H", "2i", 0.3658, 0.8043, 0.1964], ["N", "2i", 0.3237, 0.6787, 0.4942], ["N", "2i", 0.47, 0.4894, 0.7756], ["S", "2i", 0.0289, 0.4169, 0.6942]], "relaxed_in": "r²SCAN+rVV10", "starting_structure": "a measured one from the Crystallography Open Database"}, "ground_state": {"method": "r²SCAN+rVV10", "program": "dft", "energy_above_hull_meV_per_atom": 233, "magnetic_order": "none"}, "notes_on_the_results": {"notes": ["Without the coupling, neither edge is a threefold level that lies clear of the other bands, so no split-off energy is given.", "The remaining notes are on the crystal's structure and ground state.", "Its volume ends 8% smaller than in the measured structure from which it began. The calculation leaves out thermal and zero-point expansion."]}, "run_times": {"this_property": ["r²SCAN single point, 2 runs (62 atoms): 12 s (18 k-points) and 24 s (80 k-points) on 16 vCPUs (Intel Xeon).", "r²SCAN single point with band energies, 2 runs (62 atoms, 18 k-points): 22 s (bands at 38 k-points) and 28 s (bands at 77 k-points) on 16 vCPUs (Intel Xeon).", "r²SCAN+SOC single point with band energies (62 atoms, 18 k-points, with a search for the band edges over many further k-points): 52 s on 16 vCPUs (Intel Xeon).", "Together these used 37 vCPU-minutes."]}}